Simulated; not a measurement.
{"formula": "NaRh2GeAs", "space_group": "I4mm", "property": "band gap", "method": {"name": "HSE06, without phonons or spin–orbit coupling", "program": "dft", "known_error": "In our tests HSE06 closed several narrow gaps, of up to 0.3 eV, and an optical one of 0.75 eV. A zero can also be false where the real crystal has a lower symmetry."}, "values": {"band_gap_eV": 0.0}, "structure": {"cell": {"a": 4.083, "c": 10.589}, "sites": [["Na", "2a", 0, 0, 0], ["Rh", "4b", 0, 0.5, 0.2492], ["Ge", "2a", 0, 0, 0.374], ["As", "2a", 0, 0, 0.6259]], "relaxed_in": "r²SCAN", "starting_structure": "a calculated one from the Open Quantum Materials Database"}, "ground_state": {"method": "r²SCAN", "program": "dft", "energy_above_hull_meV_per_atom": 0, "band_gap_eV": 0.0, "magnetic_order": "none"}, "run_times": {"this_property": ["HSE06 single point with band energies (5 atoms, 243 k-points, bands at 4 k-points): 27 s on 16 vCPUs (Intel Xeon)."]}}